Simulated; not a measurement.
{"series": "Cl on S in HfS₂", "what_changes": "the dopant's concentration, and with it the shape of its ordered array", "about": "These values are gathered from the members' own records, and the series may have further members that aren't given here. A pair of members is compared in the methods that have both. The methods disagree on it if two put it in opposite orders, each by more than any stated margin, and it's otherwise too close to tell if one is within that margin. Signs are counted likewise. A percentage is null where the mean size is within the margin. Agreement between methods doesn't show that they're right.", "quantities": [{"quantity": "free electrons for each dopant, with holes negative", "methods_and_checks": ["Plane-wave PAW calculations in VASP 6.6.1 (our patched build) of ordered supercells with the undoped lattice, on r²SCAN's structures (with rVV10 in a layered host), with no spin–orbit coupling. Our own script unfolds their bands onto the host's."], "members": [{"member": "1.04% of the S sites (3.1×10²⁰ cm⁻³)", "r²SCAN": 1.0, "TASK": 1.0, "LAK": 1.0}, {"member": "2.08% of the S sites (6.2×10²⁰ cm⁻³)", "HSE06": 1.0, "r²SCAN": 1.0, "TASK": 1.0, "LAK": 1.0}, {"member": "5.56% of the S sites (1.7×10²¹ cm⁻³)", "HSE06": 1.0, "r²SCAN": 1.0, "TASK": 1.0, "LAK": 1.0}], "agreement": {"margin": 0.15, "all methods": {"on_each_member's_sign": {"agree": 3, "disagree": 0}, "on_each_pair's_order": {"agree": 0, "disagree": 0, "too_close_to_tell": 3}}, "TASK against r²SCAN": {"on_each_member's_sign": {"agree": 3, "disagree": 0}, "on_each_pair's_order": {"agree": 0, "disagree": 0, "too_close_to_tell": 3}, "mean_difference": 0.0, "mean_absolute_difference_as_percent_of_the_mean_size": 0.0, "mean_absolute_difference_in_changes_between_members_as_percent_of_their_mean_size": null}, "LAK against r²SCAN": {"on_each_member's_sign": {"agree": 3, "disagree": 0}, "on_each_pair's_order": {"agree": 0, "disagree": 0, "too_close_to_tell": 3}, "mean_difference": 0.0, "mean_absolute_difference_as_percent_of_the_mean_size": 0.0, "mean_absolute_difference_in_changes_between_members_as_percent_of_their_mean_size": null}, "HSE06 against r²SCAN": {"on_each_member's_sign": {"agree": 2, "disagree": 0}, "on_each_pair's_order": {"agree": 0, "disagree": 0, "too_close_to_tell": 1}, "mean_difference": 0.0, "mean_absolute_difference_as_percent_of_the_mean_size": 0.0, "mean_absolute_difference_in_changes_between_members_as_percent_of_their_mean_size": null}}}, {"quantity": "the change in the gap between the host's band edges, at the undoped lattice, in eV", "methods_and_checks": ["Plane-wave PAW calculations in VASP 6.6.1 (our patched build) of ordered supercells with the undoped lattice, on r²SCAN's structures (with rVV10 in a layered host), with no spin–orbit coupling. Our own script unfolds their bands onto the host's. None of these functionals has the carriers' dynamical screening, which narrows a real doped crystal's gap, and only the hybrid has part of their exchange. The gap's narrowing by carriers missed our check: for Si in β-Ga₂O₃ and Zn in GaAs, HSE06 gave only about 12% of that inferred from measurements, and the meta-GGAs about 5%. For 11 isovalent dopants in tetrahedral hosts and In₂O₃, HSE06's change of gap, with the lattice free, always had the measured sign, and a median error of 0.02 eV, or 18% (15 to 34% in the meta-GGAs). It missed our check on the differences between one host's dopants. The array's shape matters. For 147 dopants in two shapes of cell, scaled to one concentration, r²SCAN's change of gap differed by a median of 0.012 eV (28% of it), and for one in ten by over 0.04 eV, or more than its own size. The edges are the host's own, at a point 0.17 Å⁻¹ from Γ and at L, and each is the mean of any states that the dopant splits, at one k-point of the cell. Its own states, a split-off one or another valley may lie further into the gap."], "members": [{"member": "1.04% of the S sites (3.1×10²⁰ cm⁻³)", "r²SCAN": 0.001, "TASK": -0.007, "LAK": 0.0}, {"member": "2.08% of the S sites (6.2×10²⁰ cm⁻³)", "HSE06": 0.017, "r²SCAN": 0.035, "TASK": 0.026, "LAK": 0.035}, {"member": "5.56% of the S sites (1.7×10²¹ cm⁻³)", "HSE06": 0.089, "r²SCAN": 0.124, "TASK": 0.104, "LAK": 0.122}], "agreement": {"margin": 0.01, "all methods": {"on_each_member's_sign": {"agree": 2, "disagree": 0, "too_close_to_tell": 1}, "on_each_pair's_order": {"agree": 3, "disagree": 0}}, "TASK against r²SCAN": {"on_each_member's_sign": {"agree": 2, "disagree": 0, "too_close_to_tell": 1}, "on_each_pair's_order": {"agree": 3, "disagree": 0}, "mean_difference": -0.0123, "mean_absolute_difference_as_percent_of_the_mean_size": 23.1, "mean_absolute_difference_in_changes_between_members_as_percent_of_their_mean_size": 9.8}, "LAK against r²SCAN": {"on_each_member's_sign": {"agree": 2, "disagree": 0, "too_close_to_tell": 1}, "on_each_pair's_order": {"agree": 3, "disagree": 0}, "mean_difference": -0.001, "mean_absolute_difference_as_percent_of_the_mean_size": 1.9, "mean_absolute_difference_in_changes_between_members_as_percent_of_their_mean_size": 1.6}, "HSE06 against r²SCAN": {"on_each_member's_sign": {"agree": 2, "disagree": 0}, "on_each_pair's_order": {"agree": 1, "disagree": 0}, "mean_difference": -0.0265, "mean_absolute_difference_as_percent_of_the_mean_size": 33.3, "mean_absolute_difference_in_changes_between_members_as_percent_of_their_mean_size": 19.1}}}, {"quantity": "the change in the gap once the lattice is free, in eV", "methods_and_checks": ["Plane-wave PAW calculations in VASP 6.6.1 (our patched build) of ordered supercells with the undoped lattice, on r²SCAN's structures (with rVV10 in a layered host), with no spin–orbit coupling. Our own script unfolds their bands onto the host's. None of these functionals has the carriers' dynamical screening, which narrows a real doped crystal's gap, and only the hybrid has part of their exchange. The gap's narrowing by carriers missed our check: for Si in β-Ga₂O₃ and Zn in GaAs, HSE06 gave only about 12% of that inferred from measurements, and the meta-GGAs about 5%. For 11 isovalent dopants in tetrahedral hosts and In₂O₃, HSE06's change of gap, with the lattice free, always had the measured sign, and a median error of 0.02 eV, or 18% (15 to 34% in the meta-GGAs). It missed our check on the differences between one host's dopants. The array's shape matters. For 147 dopants in two shapes of cell, scaled to one concentration, r²SCAN's change of gap differed by a median of 0.012 eV (28% of it), and for one in ten by over 0.04 eV, or more than its own size. The edges are the host's own, at a point 0.17 Å⁻¹ from Γ and at L, and each is the mean of any states that the dopant splits, at one k-point of the cell. Its own states, a split-off one or another valley may lie further into the gap. To that is added the undoped host's change of gap, in r²SCAN+rVV10, under the strain that would free the doped cell."], "members": [{"member": "1.04% of the S sites (3.1×10²⁰ cm⁻³)", "r²SCAN": 0.001, "TASK": -0.007, "LAK": 0.0}, {"member": "2.08% of the S sites (6.2×10²⁰ cm⁻³)", "HSE06": 0.016, "r²SCAN": 0.035, "TASK": 0.025, "LAK": 0.034}, {"member": "5.56% of the S sites (1.7×10²¹ cm⁻³)", "HSE06": 0.088, "r²SCAN": 0.123, "TASK": 0.103, "LAK": 0.121}], "agreement": {"margin": 0.01, "all methods": {"on_each_member's_sign": {"agree": 2, "disagree": 0, "too_close_to_tell": 1}, "on_each_pair's_order": {"agree": 3, "disagree": 0}}, "TASK against r²SCAN": {"on_each_member's_sign": {"agree": 2, "disagree": 0, "too_close_to_tell": 1}, "on_each_pair's_order": {"agree": 3, "disagree": 0}, "mean_difference": -0.0127, "mean_absolute_difference_as_percent_of_the_mean_size": 23.9, "mean_absolute_difference_in_changes_between_members_as_percent_of_their_mean_size": 9.8}, "LAK against r²SCAN": {"on_each_member's_sign": {"agree": 2, "disagree": 0, "too_close_to_tell": 1}, "on_each_pair's_order": {"agree": 3, "disagree": 0}, "mean_difference": -0.00133, "mean_absolute_difference_as_percent_of_the_mean_size": 2.5, "mean_absolute_difference_in_changes_between_members_as_percent_of_their_mean_size": 0.8}, "HSE06 against r²SCAN": {"on_each_member's_sign": {"agree": 2, "disagree": 0}, "on_each_pair's_order": {"agree": 1, "disagree": 0}, "mean_difference": -0.027, "mean_absolute_difference_as_percent_of_the_mean_size": 34.2, "mean_absolute_difference_in_changes_between_members_as_percent_of_their_mean_size": 18.2}}}, {"quantity": "the electrons' optical mass, in free electron masses", "methods_and_checks": ["Plane-wave PAW calculations in VASP 6.6.1 (our patched build) of ordered supercells with the undoped lattice, on r²SCAN's structures (with rVV10 in a layered host), with no spin–orbit coupling. Our own script unfolds their bands onto the host's. The masses missed our check against measured plasma energies: for 10 pairs of host and dopant, HSE06's median error was 32%, and the meta-GGAs' 19 to 34%. In HSE06, Mo in In₂O₃ got no mass, and counts as a miss. P in Ge was within 1%, Sn in In₂O₃ about 10% too light, C in GaAs 45% too heavy, and Nb in SrTiO₃ 65% too light. Two labs' masses for Al in ZnO themselves differ by a factor of 1.8. Between two shapes of cell, for 120 donors and acceptors in r²SCAN, the dopant's effect on the Fermi level differed by a median of 0.006 eV (2% of its depth), and for one in ten by over 0.04 eV (9%). Its effect on the mass differed by under 4% of the mass for nine in ten."], "members": [{"member": "1.04% of the S sites (3.1×10²⁰ cm⁻³)", "r²SCAN": 0.689, "TASK": 0.705, "LAK": 0.722}, {"member": "2.08% of the S sites (6.2×10²⁰ cm⁻³)", "HSE06": 0.672, "r²SCAN": 0.726, "TASK": 0.736, "LAK": 0.76}, {"member": "5.56% of the S sites (1.7×10²¹ cm⁻³)", "HSE06": 0.712, "r²SCAN": 0.773, "TASK": 0.784, "LAK": 0.807}], "agreement": {"margin": 0.06, "all methods": {"on_each_member's_sign": {"agree": 3, "disagree": 0}, "on_each_pair's_order": {"agree": 1, "disagree": 0, "too_close_to_tell": 2}}, "TASK against r²SCAN": {"on_each_member's_sign": {"agree": 3, "disagree": 0}, "on_each_pair's_order": {"agree": 1, "disagree": 0, "too_close_to_tell": 2}, "mean_difference": 0.0123, "mean_absolute_difference_as_percent_of_the_mean_size": 1.7, "mean_absolute_difference_in_changes_between_members_as_percent_of_their_mean_size": null}, "LAK against r²SCAN": {"on_each_member's_sign": {"agree": 3, "disagree": 0}, "on_each_pair's_order": {"agree": 1, "disagree": 0, "too_close_to_tell": 2}, "mean_difference": 0.0337, "mean_absolute_difference_as_percent_of_the_mean_size": 4.6, "mean_absolute_difference_in_changes_between_members_as_percent_of_their_mean_size": null}, "HSE06 against r²SCAN": {"on_each_member's_sign": {"agree": 2, "disagree": 0}, "on_each_pair's_order": {"agree": 0, "disagree": 0, "too_close_to_tell": 1}, "mean_difference": -0.0575, "mean_absolute_difference_as_percent_of_the_mean_size": 7.7, "mean_absolute_difference_in_changes_between_members_as_percent_of_their_mean_size": null}}}, {"quantity": "the electrons' optical mass over that of the undoped host's rigid bands with as many, less one, in %", "methods_and_checks": ["Plane-wave PAW calculations in VASP 6.6.1 (our patched build) of ordered supercells with the undoped lattice, on r²SCAN's structures (with rVV10 in a layered host), with no spin–orbit coupling. Our own script unfolds their bands onto the host's. Between two shapes of cell, for 120 donors and acceptors in r²SCAN, the dopant's effect on the Fermi level differed by a median of 0.006 eV (2% of its depth), and for one in ten by over 0.04 eV (9%). Its effect on the mass differed by under 4% of the mass for nine in ten."], "members": [{"member": "1.04% of the S sites (3.1×10²⁰ cm⁻³)", "r²SCAN": 3.0, "TASK": 4.0, "LAK": 3.0}, {"member": "2.08% of the S sites (6.2×10²⁰ cm⁻³)", "HSE06": 2.0, "r²SCAN": 4.0, "TASK": 4.0, "LAK": 4.0}, {"member": "5.56% of the S sites (1.7×10²¹ cm⁻³)", "HSE06": 5.0, "r²SCAN": 7.0, "TASK": 7.0, "LAK": 8.0}], "agreement": {"margin": 8.0, "all methods": {"on_each_member's_sign": {"agree": 0, "disagree": 0, "too_close_to_tell": 3}, "on_each_pair's_order": {"agree": 0, "disagree": 0, "too_close_to_tell": 3}}, "TASK against r²SCAN": {"on_each_member's_sign": {"agree": 0, "disagree": 0, "too_close_to_tell": 3}, "on_each_pair's_order": {"agree": 0, "disagree": 0, "too_close_to_tell": 3}, "mean_difference": 0.333, "mean_absolute_difference_as_percent_of_the_mean_size": null, "mean_absolute_difference_in_changes_between_members_as_percent_of_their_mean_size": null}, "LAK against r²SCAN": {"on_each_member's_sign": {"agree": 0, "disagree": 0, "too_close_to_tell": 3}, "on_each_pair's_order": {"agree": 0, "disagree": 0, "too_close_to_tell": 3}, "mean_difference": 0.333, "mean_absolute_difference_as_percent_of_the_mean_size": null, "mean_absolute_difference_in_changes_between_members_as_percent_of_their_mean_size": null}, "HSE06 against r²SCAN": {"on_each_member's_sign": {"agree": 0, "disagree": 0, "too_close_to_tell": 2}, "on_each_pair's_order": {"agree": 0, "disagree": 0, "too_close_to_tell": 1}, "mean_difference": -2.0, "mean_absolute_difference_as_percent_of_the_mean_size": null, "mean_absolute_difference_in_changes_between_members_as_percent_of_their_mean_size": null}}}, {"quantity": "the lattice's mean linear strain over the dopants' density, in Å³", "methods_and_checks": ["r²SCAN+rVV10 in VASP 6.6.1 (our patched build): the stress of an ordered supercell, relaxed at the undoped lattice, over the host's stiffness. Against measured lattices, for 17 dopants in Si, Ge, diamond, GaAs, GaSb and two oxides, the median error in the strain over the dopants' density was 0.25 Å³, or 9%, with every sign right, which passed our check. In those oxides, Nb's in SrTiO₃ was 1% too large, and Sn's in In₂O₃ 37% too small. It has no layered host."], "members": [{"member": "1.04% of the S sites (3.1×10²⁰ cm⁻³)", "r²SCAN+rVV10": -0.45}, {"member": "2.08% of the S sites (6.2×10²⁰ cm⁻³)", "r²SCAN+rVV10": -0.39}, {"member": "5.56% of the S sites (1.7×10²¹ cm⁻³)", "r²SCAN+rVV10": -0.33}]}, {"quantity": "the strain across c over the dopants' density, in Å³", "methods_and_checks": ["r²SCAN+rVV10 in VASP 6.6.1 (our patched build): the stress of an ordered supercell, relaxed at the undoped lattice, over the host's stiffness. Against measured lattices, for 17 dopants in Si, Ge, diamond, GaAs, GaSb and two oxides, the median error in the strain over the dopants' density was 0.25 Å³, or 9%, with every sign right, which passed our check. In those oxides, Nb's in SrTiO₃ was 1% too large, and Sn's in In₂O₃ 37% too small. It has no layered host."], "members": [{"member": "1.04% of the S sites (3.1×10²⁰ cm⁻³)", "r²SCAN+rVV10": -2.06}, {"member": "2.08% of the S sites (6.2×10²⁰ cm⁻³)", "r²SCAN+rVV10": -1.94}, {"member": "5.56% of the S sites (1.7×10²¹ cm⁻³)", "r²SCAN+rVV10": -1.79}]}, {"quantity": "the strain along c over the dopants' density, in Å³", "methods_and_checks": ["r²SCAN+rVV10 in VASP 6.6.1 (our patched build): the stress of an ordered supercell, relaxed at the undoped lattice, over the host's stiffness. Against measured lattices, for 17 dopants in Si, Ge, diamond, GaAs, GaSb and two oxides, the median error in the strain over the dopants' density was 0.25 Å³, or 9%, with every sign right, which passed our check. In those oxides, Nb's in SrTiO₃ was 1% too large, and Sn's in In₂O₃ 37% too small. It has no layered host."], "members": [{"member": "1.04% of the S sites (3.1×10²⁰ cm⁻³)", "r²SCAN+rVV10": 2.79}, {"member": "2.08% of the S sites (6.2×10²⁰ cm⁻³)", "r²SCAN+rVV10": 2.7}, {"member": "5.56% of the S sites (1.7×10²¹ cm⁻³)", "r²SCAN+rVV10": 2.6}]}]}